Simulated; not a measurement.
{"material": "amorphous As₃₅Te₆₅", "family": "infrared chalcogenide glasses", "design": {"base": "Te", "second": "As", "second_percent": 35, "third": null, "third_percent": 0, "fourth": null, "fourth_percent": 0}, "nominal_atomic_percent": {"As": 35.0, "Te": 65.0}, "method": "One cell of this glass, which learned potentials quenched from the melt and DFT then relaxed. One cell's values scatter about the glass's. The melts were cooled under a load, which was chosen to bring six trial glasses near their measured densities. So fast a quench leaves more disorder than a real glass has, and the composition may really crystallise or unmix. VASP then calculated the cells in r²SCAN+rVV10 at one k-point, without spin. A cell counts as relaxed if no force is over 0.15 eV/Å. A learned potential proposes how the ions follow a strain or a field, and directions in which it slides are pinned. That can leave one cell's modulus a fifth too high. The moduli are Voigt's averages, an upper bound. Neighbours are counted within 0.4 Å of the sum of their covalent radii but not across four-membered rings, and their means are over the atoms. The mean bond length averages each kind of bond's median. The formation energy is from the elements' crystals and molecules, whose runs had their own cutoff and k-meshes, with no correction. The electrons' responses are plain r²SCAN's. The spectrum is of independent electrons on a finer mesh, with the empty bands raised by HSE06's shift. Tauc's line is fitted where α is 100,000 to 400,000 per cm. The index is at 1550 nm, from that spectrum alone. The index leaves out the defects' absorption, below the Tauc gap or under 0.25 eV in r²SCAN. A nearly gapless cell's index can be a fifth from the others'.", "check_against_measurements": {"summary": "Against measurements on chalcogenide films and glasses, this method's mean error, and its root-mean-square error in a change, were: density 3% low and 4% (32 cases, and 1 with no value); Young's modulus 14% low and 20% (32 cases); index 7% high and 11% (18 cases); dielectric constant κ 4% high and 24% (8 cases, and 2 with no value); Tauc gap 22% low and 29% (27 cases). Over amorphous materials of all sorts, they were 1% high and 2% for 50 bond lengths, and 1% high and 13% for 53 coordination numbers. Between like materials the Tauc gap did no better than predicting no change. There were too few cases to judge dielectric constant κ. No formation energy or thermal conductivity was compared.", "properties": {"density": {"bar": "met", "least_change_taken_as_resolved": "10%"}, "Young's modulus": {"bar": "missed, with an error in a change of 20%, against a bar of 13% and 44% for predicting no change", "least_change_taken_as_resolved": "22%"}, "refractive index": {"bar": "missed, with an error in a change of 11%, against a bar of 3.5% and 22% for predicting no change", "least_change_taken_as_resolved": "13%"}, "mean bond length": {"bar": "missed, with an error in a change of 2.7% among films, against a bar of 2% and 22% for predicting no change", "least_change_taken_as_resolved": "4%"}, "mean coordination number": {"bar": "missed, with an error in a change of 13% (15% among films), against a bar of 10% and 69% for predicting no change", "least_change_taken_as_resolved": "17%"}}, "failed": {"Tauc gap, between like materials": "an error in a change of 29%, against a bar of 9% and 24% for predicting no change"}}, "atoms_in_the_cell": {"As": 34, "Te": 64}, "density_g_per_cm3": 5.349, "youngs_modulus_gpa": 16.571, "mean_coordination": 2.449, "mean_bond_length_angstrom": 2.674, "formation_energy_ev_per_atom": 0.115, "bulk_modulus_gpa": 14.751, "shear_modulus_gpa": 6.312, "failures": [], "structure_from_the_learned_potential": {"cubic_cell_side_angstrom": 14.654, "positions_angstrom": {"As": [[7.502, 8.243, 8.391], [11.623, 9.872, 4.479], [3.875, 7.479, 13.372], [2.274, 1.128, 14.229], [3.597, 5.021, 13.132], [9.314, 7.872, 6.696], [6.621, 12.426, 12.776], [12.785, 8.727, 6.341], [11.606, 0.204, 14.082], [3.646, 13.272, 8.179], [12.355, 12.214, 4.716], [11.672, 3.855, 1.173], [10.759, 6.995, 13.965], [14.607, 10.341, 6.79], [1.601, 3.417, 5.182], [0.266, 14.154, 6.675], [13.555, 0.557, 12.563], [13.613, 3.558, 7.036], [13.203, 12.347, 7.032], [13.277, 11.365, 12.733], [5.423, 11.699, 8.991], [8.95, 13.564, 9.934], [2.289, 6.589, 3.349], [9.971, 2.109, 1.62], [4.229, 12.608, 13.486], [5.334, 8.918, 5.065], [5.715, 3.611, 5.364], [11.061, 8.924, 8.064], [14.572, 3.909, 9.243], [5.216, 8.196, 11.364], [13.163, 7.345, 13.379], [6.742, 14.014, 6.749], [10.87, 1.254, 3.762], [2.687, 11.778, 6.502]], "Te": [[1.604, 13.118, 9.859], [12.64, 3.763, 11.085], [11.2, 4.787, 7.28], [2.202, 5.97, 5.899], [0.013, 11.621, 3.596], [0.028, 6.525, 9.11], [11.947, 13.059, 1.314], [9.545, 2.513, 5.687], [9.58, 1.071, 11.505], [4.487, 10.597, 0.491], [14.442, 7.804, 3.101], [13.318, 1.804, 0.765], [7.018, 9.533, 13.723], [13.02, 3.598, 3.644], [3.772, 1.302, 12.016], [12.875, 1.047, 7.421], [1.017, 4.418, 12.894], [8.367, 6.439, 10.104], [0.493, 9.861, 9.331], [10.517, 2.894, 9.451], [9.231, 10.249, 5.568], [6.344, 13.963, 10.455], [7.906, 13.866, 14.552], [10.208, 4.554, 13.337], [9.812, 11.419, 0.558], [0.593, 14.31, 4.014], [1.712, 1.22, 10.15], [9.494, 8.902, 11.955], [6.382, 1.668, 14.032], [3.409, 7.084, 9.71], [1.415, 3.353, 2.548], [12.692, 9.747, 10.745], [12.987, 6.155, 4.811], [5.044, 5.216, 3.334], [10.876, 6.969, 1.943], [7.326, 2.736, 11.624], [12.526, 13.725, 10.568], [10.838, 12.345, 12.496], [4.016, 4.535, 10.592], [0.712, 13.707, 13.773], [8.84, 4.846, 4.328], [3.307, 9.008, 3.417], [6.182, 11.295, 4.377], [6.803, 0.374, 4.292], [8.296, 7.892, 2.489], [9.335, 13.946, 7.38], [1.641, 8.559, 12.577], [14.595, 5.851, 0.394], [11.85, 6.739, 9.459], [6.073, 1.45, 8.117], [3.985, 10.543, 10.945], [13.098, 9.614, 0.117], [1.551, 10.013, 0.308], [3.745, 12.66, 4.285], [4.12, 3.115, 1.844], [5.141, 5.457, 7.112], [8.362, 10.312, 9.776], [3.646, 2.014, 5.844], [6.947, 6.978, 0.288], [7.58, 4.426, 8.307], [3.959, 9.567, 7.256], [3.999, 14.292, 0.907], [9.171, 13.811, 3.633], [7.85, 3.52, 2.095]]}}, "structure_relaxed_by_dft": {"cubic_cell_side_angstrom": 14.927, "positions_angstrom": {"As": [[7.787, 8.37, 8.237], [11.91, 10.242, 4.53], [3.903, 7.645, 13.322], [2.267, 1.055, 14.714], [3.558, 5.177, 13.146], [9.629, 8.23, 6.559], [6.706, 12.691, 13.265], [13.117, 9.048, 6.363], [11.905, 0.301, 14.408], [3.805, 13.397, 8.536], [12.69, 12.597, 4.744], [11.941, 3.885, 1.307], [10.93, 7.02, 14.281], [14.809, 10.779, 6.94], [1.691, 3.21, 5.035], [0.18, 14.492, 6.898], [13.799, 0.585, 12.797], [13.929, 3.622, 7.269], [13.336, 12.74, 7.143], [13.471, 11.567, 12.95], [5.687, 12.045, 9.498], [8.877, 13.897, 10.465], [2.309, 6.786, 3.369], [10.214, 2.149, 1.74], [4.274, 12.796, 13.985], [5.356, 9.113, 5.041], [5.848, 3.623, 4.866], [11.341, 9.136, 8.073], [14.768, 4.011, 9.527], [5.266, 8.249, 11.288], [13.268, 7.499, 13.541], [6.8, 14.249, 7.115], [11.117, 1.369, 3.904], [2.927, 11.662, 6.998]], "Te": [[1.885, 13.401, 10.346], [12.712, 3.918, 11.291], [11.447, 4.764, 7.458], [2.255, 5.72, 5.779], [0.125, 12.316, 3.624], [0.015, 6.612, 9.297], [12.143, 13.243, 1.24], [9.718, 2.667, 5.754], [9.71, 1.165, 11.894], [4.474, 10.615, 0.498], [14.674, 7.804, 3.11], [13.6, 1.831, 0.847], [7.419, 9.457, 13.747], [13.292, 3.726, 3.936], [3.867, 1.451, 12.603], [13.17, 1.141, 7.811], [0.978, 4.507, 13.056], [8.713, 6.242, 9.345], [0.553, 10.116, 9.397], [10.621, 2.937, 9.67], [9.611, 10.741, 5.724], [6.278, 14.299, 11.102], [8.088, 14.158, 0.01], [10.579, 4.47, 13.844], [9.956, 11.692, 0.505], [0.203, 0.057, 4.248], [1.934, 1.204, 10.608], [9.609, 8.746, 12.078], [6.551, 1.788, 14.591], [3.725, 7.024, 9.48], [1.182, 3.88, 2.513], [13.11, 10.027, 10.84], [13.277, 6.35, 5.004], [5.168, 5.444, 3.003], [11.129, 7.048, 1.966], [7.44, 2.776, 12.136], [12.73, 14.061, 10.814], [11.057, 12.589, 12.612], [4.26, 4.619, 10.708], [0.692, 13.977, 13.979], [9.056, 4.995, 4.377], [2.87, 9.247, 4.222], [6.213, 11.533, 4.395], [7.066, 0.282, 4.636], [8.563, 8.023, 2.507], [9.27, 14.616, 7.977], [1.621, 8.768, 12.742], [14.789, 5.987, 0.195], [12.064, 6.871, 9.464], [5.554, 1.273, 8.348], [4.147, 10.666, 11.171], [13.265, 9.746, 14.906], [1.712, 10.125, 0.264], [3.765, 12.736, 4.718], [3.779, 3.716, 1.405], [5.215, 5.046, 6.989], [8.638, 10.273, 9.963], [3.909, 1.866, 4.698], [7.115, 7.174, 0.355], [7.233, 3.571, 8.38], [4.731, 9.804, 7.53], [3.942, 14.434, 1.097], [9.455, 14.146, 3.846], [8.065, 3.553, 2.168]]}}, "run_times": ["melt and quench on a learned NEP in LAMMPS, and an anneal on PET-MAD-S 1.6, 6 runs (97 to 102 atoms): 1,235 to 1,303 s each on 4 vCPUs (AMD EPYC).", "r²SCAN+rVV10 relaxation in VASP, 6 runs (97 to 102 atoms): 894 to 3,633 s each on 16 vCPUs (AMD EPYC, Intel Xeon).", "a step, with no result, 4 runs: 91 to 177 s each on 16 vCPUs (AMD EPYC, Intel Xeon).", "r²SCAN+rVV10 elastic constants in VASP, 6 runs (97 to 102 atoms): 961 to 1,342 s each on 16 vCPUs (AMD EPYC, Intel Xeon).", "HSE06 levels in VASP, 4 runs (97 to 102 atoms): 168 to 324 s each on 16 vCPUs (AMD EPYC, Intel Xeon).", "r²SCAN optical spectrum in VASP, 4 runs (97 to 102 atoms): 394 to 1,134 s each on 16 vCPUs (AMD EPYC, Intel Xeon)."]}